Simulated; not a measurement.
{"defect": "La in place of Si", "place": "9.6 Å from the electrode's outer plane at interface 2 and 1.2 Å from the boundary between the oxides, in the amorphous SiO₂", "stack": "amorphous HfO₂ and amorphous SiO₂ between TiN(001) electrodes with 1.7 more O per nm²", "series": ["La in place of the oxide's cation, in a stack of amorphous HfO₂ and amorphous SiO₂ between TiN(001) electrodes with 1.7 more O per nm², by its depth", "Impurities in place of the oxide's cation beside the boundary between the oxides, in the film of interface 2, in a stack of amorphous HfO₂ and amorphous SiO₂ between TiN(001) electrodes with 1.7 more O per nm², by the element"], "model": "The clean cell has 311 atoms and an area of 116 Å², with sides of 10.8 and 10.8 Å. It repeats the electrode and the oxide with no vacuum, so it's a shorted capacitor with two interfaces, whose outer planes of metal are 23.0 Å apart. The amorphous HfO₂ lies at interface 1 and reaches 12.2 Å from it, and the amorphous SiO₂ at interface 2. The electrode is 5 atomic planes of rock-salt TiN(001). It has r²SCAN's lattice. The oxide has 2 O atoms beyond its formula for each interface. So thin a glass lies partly in layers along the electrodes. The clean stack has fields of its own, which a charged defect feels: its bands fall towards the boundary between the oxides from both sides, by about 1.2 eV through the SiO₂. The learned potential PET-MAD melted the oxide and cooled it over 19 ps to its bulk's density, with springs that kept the electrode whole, the silica fully bonded and the layers from mixing. r²SCAN took the lowest of 3 such stacks, tried 56 local disturbances on it (none of the last round lowered it by over 0.06 eV), and relaxed its atoms and period. It is one model, and a real interface has many structures. A barrier comes from a straight line through the oxide's inner potentials, extended towards the metal, though in a glass they can bend. ", "method": "Plane-wave PAW DFT, with waves that fade out about a cutoff of 510 eV and end at 561, a shifted 2×2×1 k-mesh and 0.2 eV of Gaussian smearing, extrapolated to none. The meta-GGA r²SCAN and the screened hybrid HSE06 each relaxed all the atoms, and the meta-GGA LAK is a single point on r²SCAN's structures. Each functional's last run had a search for lower electronic states, and a free spin unless a note says otherwise. A hybrid gives the oxide the widest gap of these, and is the least suited to the metal. The learned potential PET-MAD relaxed 12 starts at this site. r²SCAN relaxed 5 of the resulting forms, and then the lowest with its ions moved as for a higher and a lower charge. HSE06 began from r²SCAN's lowest, from any near rival of another charge, and with those moves if a level lay near the Fermi level. Before r²SCAN's lowest form was chosen, another learned potential relaxed 64 distortions of the best so far, and r²SCAN relaxed 2 of the new forms that it gave. The lattice is the clean stack's. Every formation energy includes r²SCAN's step to a 4×4×1 mesh, which is +0.01 eV. The oxide's band edges are its bulk's in the same functional, lined up by the potential at its inner atoms. A glass's lie in the tails of its bands. The cell is neutral, so any charge on the defect comes from the electrodes, whose Fermi level sets it. Every value is for this cell's 8.6 × 10¹³ defects per cm², with no correction to a lone defect. Inside the oxide that density favours smaller charges, lowers a positive defect's levels and raises a negative one's. No value has vibrations or temperature.", "known_errors": "Against 10 measured barriers for electrons, in stacks with stoichiometric interfaces, HSE06 was 1.34 eV off on average (42% of their size), mostly too low. That failed our check, as it did no better between like cases than predicting no change. Against 8 measured barriers for electrons, in stacks with oxidised interfaces, HSE06 was 0.80 eV off on average (25% of their size), mostly too low. That failed our check, as it did no better between like cases than predicting no change. A defect's shift of the barrier had the measured sign in 9 of 9 cases in HSE06, as a median over sites, though 7 of those medians were under 0.1 eV. No formation energy or size of a shift was checked. Where this model's barriers differ from a real gate's, a defect inside the oxide can take another charge there, and its energy differs by about its charge times that. In r²SCAN, doubling the cell's area (at one k-point) lowered the formation energies of charged defects inside the oxide by 0.07 to 0.21 eV in HfO₂ (four cases, averaging 3.5% of their mean size) and by 0.4 to 0.5 eV in SiO₂ (three, 23%). It moved two in amorphous Al₂O₃ by −0.1 and +0.7 eV, the second of which had rebuilt the small cell's glass, and two at an interface by up to 0.06 eV. A harder search, from other random starts, agreed within 0.02 eV in 22 of 23 sampled cases, and lowered one O vacancy in a glass by 1.4 eV (23%). Both used only PET-MAD. Further starts from another learned potential lowered 5 of 50 cases by over 0.1 eV, by a median of 0.4 eV (19%) and up to 4.8, and the method says whether this case had those. No search annealed, so a lower form can still be missed, above all in a glass.", "notes": ["In HSE06 and r²SCAN the bonding also changed over 5 Å from the defect (9 bonds), which is particular to this model, and the bands' shifts include that dipole. Atoms there moved by up to 0.7 Å, so in another cell the energy could differ by half an eV or more.", "By a continuum model that is good to about a factor of two, with a charge of −1 its periodic copies raise the formation energy by roughly 0.1 eV, against a lone defect's between the same electrodes."], "conventions": "A formation energy exchanges atoms with double hcp La and Si. A solid element has its r²SCAN structure and no spin, and a hybrid's energy for a metal is a doubtful zero. Edges and peaks count from the Fermi level, and the near atoms' places from the defect, with z rising through the oxide from interface 1 to 2. The barrier runs from the Fermi level to the oxide's conduction edge, and HSE06's is for its own relaxed stack. The bands' shift fades towards a far electrode because the two are shorted. A peak is one in the density of Kohn–Sham states on the oxide's atoms near the defect, between −5 and +2.8 eV, and isn't a charge transition level. An orbital of both spins that lay wholly on those atoms would count as two states. The defect's charge state counts from the clean site, and is inferred from the count of electrons, the spin and the electrode's gain of Bader electrons, where those agree. Other charge states are given if they were found within 0.7 eV in r²SCAN, or 0.35 in HSE06. The electrode's gain is a tenth to four fifths of the charge, since the oxide's polarisation offsets part of it, and its outer layer can take part.", "the_site_in_the_clean_stack_in_r²SCAN": [{"atom": "Si300", "bonds_angstrom": ["O 1.60", "O 1.64", "O 1.64", "O 1.64"], "bader_charge": 3.32}], "inferred_charge_state": {"HSE06": "−1", "LAK": "−1", "r²SCAN": "−1"}, "electron_barrier_of_the_clean_interface_eV": {"HSE06": 2.99, "LAK": 2.54, "r²SCAN": 2.8}, "agreement_of_the_functionals": {"formation_energy": "the same sign in all, with a spread of 0.22 eV, or 8% of its mean size"}, "relaxed_structure": {"HSE06": {"bonds_angstrom": {"La312": {"O267": 2.11, "O167": 2.26, "O185": 2.56, "O168": 2.64, "O264": 2.7, "O291": 2.79, "O245": 2.9}}, "new_bonds_between_host_atoms_angstrom": {"Hf131–O212": 2.01, "Hf136–O194": 2.1, "Hf137–O178": 2.45, "O150–Hf220": 2.32, "O154–Hf227": 2.43, "O179–Hf199": 2.29, "O185–Hf228": 2.28, "O187–Si275": 1.73, "O225–Hf229": 2.25}, "broken_bonds_angstrom": {"N111–Hf199": 3.22, "Hf131–O185": 3.69, "Hf133–O141": 3.18, "Hf136–O179": 2.87, "O192–Hf204": 3.11, "O203–Hf227": 3.35, "O225–Hf228": 3.43, "Hf229–O247": 3.12}, "largest_move_of_a_host_atom_angstrom": {"within 5 Å": 1.71, "beyond": 0.7}, "near_atoms_angstrom": {"La312": [0.0, 0.0, 0.0], "O267": [0.27, -1.53, 1.42], "O167": [1.4, 0.88, -1.54], "O185": [-1.31, 1.57, -1.54], "O168": [1.31, -1.72, -1.51], "O264": [0.22, 2.46, 1.08], "O291": [2.77, -0.29, 0.25], "O245": [-0.88, 0.75, 2.66], "Hf190": [2.85, -0.44, -1.74], "O225": [-0.91, -1.22, -3.07], "Si293": [-0.67, 2.36, 2.46], "Hf228": [0.45, 1.92, -2.93], "Si298": [1.23, -2.22, 2.47], "Si259": [0.34, 3.71, -0.02], "O170": [-3.53, -1.33, -0.46], "O138": [1.04, 3.37, -1.43], "Hf131": [-2.62, -1.82, -2.2]}}, "r²SCAN": {"bonds_angstrom": {"La312": {"O267": 2.12, "O167": 2.27, "O185": 2.56, "O168": 2.63, "O264": 2.72, "O291": 2.86, "O245": 2.89}}, "new_bonds_between_host_atoms_angstrom": {"Hf131–O212": 2.01, "O150–Hf220": 2.29, "O154–Hf227": 2.38, "O185–Hf228": 2.29, "O187–Si275": 1.74, "O225–Hf229": 2.27}, "broken_bonds_angstrom": {"Hf131–O185": 3.64, "Hf133–O141": 3.14, "O192–Hf204": 3.02, "O203–Hf227": 3.24, "O225–Hf228": 3.37}, "largest_move_of_a_host_atom_angstrom": {"within 5 Å": 1.63, "beyond": 0.64}}}, "other_minima_without_the_electronic_search": {"HSE06": [{"eV_higher": 0.07, "bonded_to": "seven O"}], "r²SCAN": [{"eV_higher": 0.05, "bonded_to": "eight O"}, {"eV_higher": 0.29, "bonded_to": "eight O"}]}, "electrons": {"HSE06": {"oxide_edges_nearest_the_defect_in_the_clean_stack_eV": {"valence": -5.48, "conduction": 1.99}, "those_edges_as_the_layer_of_defects_shifts_them_eV": {"valence": -5.25, "conduction": 2.22}, "peaks_that_it_adds_in_that_gap": [{"eV": -4.79, "state": "filled", "states_on_the_near_atoms": 4.0, "mostly_on": ["O267", "O168", "O167"]}, {"eV": 1.32, "state": "empty", "states_on_the_near_atoms": 1.6, "mostly_on": ["La312", "Hf131", "O170"]}], "bader_electrons_gained_by_the_electrode": -0.5, "bader_charges": {"La312": 2.26, "O267": -1.52, "O167": -1.31, "O185": -1.37, "O168": -1.32, "O264": -1.67, "O291": -1.54}, "their_changes_from_the_clean_stack": {"O267": 0.15, "O167": 0.23, "O185": -0.09, "O168": 0.21, "O264": 0.0, "O291": -0.03}, "spin_on_the_near_atoms_muB": 0.0, "shift_of_the_oxide's_bands_eV_by_distance_from_that_interface": {"4 Å": 0.03, "8 Å": 0.1, "13 Å": 0.15, "16 Å": 0.05, "19 Å": 0.14}}, "LAK": {"oxide_edges_nearest_the_defect_in_the_clean_stack_eV": {"valence": -4.75, "conduction": 1.47}, "those_edges_as_the_layer_of_defects_shifts_them_eV": {"valence": -4.19, "conduction": 2.03}, "peaks_that_it_adds_in_that_gap": [{"eV": -3.75, "state": "filled", "states_on_the_near_atoms": 3.0, "mostly_on": ["O267", "O168", "O167", "O185"]}, {"eV": 1.15, "state": "empty", "states_on_the_near_atoms": 1.8, "mostly_on": ["La312", "Hf131", "O170"]}], "bader_electrons_gained_by_the_electrode": -0.44, "bader_charges": {"La312": 2.23, "O267": -1.53, "O167": -1.31, "O185": -1.36, "O168": -1.32, "O264": -1.69, "O291": -1.55}, "their_changes_from_the_clean_stack": {"O267": 0.17, "O167": 0.25, "O185": -0.07, "O168": 0.22, "O264": 0.0, "O291": -0.03}, "spin_on_the_near_atoms_muB": 0.0, "shift_of_the_oxide's_bands_eV_by_distance_from_that_interface": {"4 Å": 0.1, "8 Å": 0.42, "13 Å": 0.49, "16 Å": 0.35, "19 Å": 0.27}}, "r²SCAN": {"oxide_edges_nearest_the_defect_in_the_clean_stack_eV": {"valence": -4.61, "conduction": 1.76}, "those_edges_as_the_layer_of_defects_shifts_them_eV": {"valence": -4.06, "conduction": 2.31}, "peaks_that_it_adds_in_that_gap": [{"eV": -3.63, "state": "filled", "states_on_the_near_atoms": 2.9, "mostly_on": ["O267", "O168", "O167", "O185"]}, {"eV": 1.3, "state": "empty", "states_on_the_near_atoms": 1.8, "mostly_on": ["La312", "Hf131", "O170"]}, {"eV": 2.22, "state": "empty", "states_on_the_near_atoms": 11.3, "mostly_on": ["La312"]}], "bader_electrons_gained_by_the_electrode": -0.43, "bader_charges": {"La312": 2.21, "O267": -1.51, "O167": -1.29, "O185": -1.34, "O168": -1.3, "O264": -1.67, "O291": -1.53}, "their_changes_from_the_clean_stack": {"O267": 0.17, "O167": 0.25, "O185": -0.08, "O168": 0.23, "O264": 0.0, "O291": -0.03}, "spin_on_the_near_atoms_muB": 0.0, "shift_of_the_oxide's_bands_eV_by_distance_from_that_interface": {"4 Å": 0.09, "8 Å": 0.41, "13 Å": 0.48, "16 Å": 0.33, "19 Å": 0.26}}}, "run_times": ["search of the defect's forms with the learned potential PET-MAD (311 atoms): 360 s on 16 vCPUs (AMD EPYC).", "relaxation with r²SCAN, 2 runs (311 atoms): 142 to 1,751 s each on 16 vCPUs (AMD EPYC, Intel Xeon).", "single point with r²SCAN, 4 runs (311 atoms): 435 to 1,588 s each on 32 vCPUs (AMD EPYC, AMD EPYC 9755).", "relaxation with r²SCAN, 9 runs (311 atoms): 628 to 2,073 s each on 32 vCPUs (AMD EPYC, AMD EPYC 9755, Intel Xeon).", "relaxations with a learned potential, and not DFT (311 atoms): 15 s on one shared H100.", "single point with HSE06, 3 runs (311 atoms): 306 to 342 s each on one H100.", "relaxation with HSE06, 4 runs (311 atoms): 51 to 97 s each on one H100.", "single point with HSE06 (311 atoms): 262 s on one H200.", "single point with LAK, 2 runs (311 atoms): 738 to 1,115 s each on 32 vCPUs (AMD EPYC, Intel Xeon)."]}